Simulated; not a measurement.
{"formula": "CoSe5", "space_group": "P2/m", "property": "electric field gradients and quadrupole couplings", "method": {"name": "r²SCAN", "program": "dft", "known_error": "In our tests on 74 crystals, 83 quadrupole couplings of various elements lay typically 10% from the measured ones, and within 25% four times in five, though small ones can be far off."}, "notes": ["The gradients are for atoms at rest. Vzz is the tensor's principal value of largest size. A coupling is the size of eQVzz/h, for the isotope's tabulated quadrupole moment Q (Stone, IAEA, INDC(NDS)-0833, 2021). A site's number counts its element's sites in the structure's order."], "caution": "Some of these results are doubtful; see the notes after them.", "structure": {"cell": {"a": 4.769, "b": 3.555, "c": 7.477, "beta": 89.96}, "sites": [["Co", "1a", 0, 0, 0], ["Se", "1f", 0, 0.5, 0.5], ["Se", "2m", 0.2227, 0, 0.715], ["Se", "2n", 0.2957, 0.5, 0.0988]], "relaxed_in": "r²SCAN", "starting_structure": "a calculated one from the Alexandria database"}, "values": {"sites": {"Co": {"Vzz_1e21_V_per_m2": 0.98, "asymmetry": 0.36, "Vzz_axis": "at 85° to its shortest bond (to Se)", "isotope": "59Co", "quadrupole_coupling_size_MHz": 10.0, "highest_NQR_line_MHz": 2.11}, "Se1": {"Vzz_1e21_V_per_m2": -62.7, "asymmetry": 0.15}, "Se2": {"Vzz_1e21_V_per_m2": -16.4, "asymmetry": 0.74}, "Se3": {"Vzz_1e21_V_per_m2": 29.5, "asymmetry": 0.03}}}, "ground_state": {"method": "r²SCAN", "program": "dft", "energy_above_hull_meV_per_atom": 100, "magnetic_order": "none"}, "notes_on_the_results": {"notes": ["By Löwdin's projections, Co's d orbitals hold 7.84 electrons, and dxy + dx²−y² − (dxz + dyz)/2 − dz² is 0.00, with z along the axis of Vzz. These counts move charge from anions to cations, so they compare only between sites with like neighbours, and to about 0.03 electron. A positive imbalance makes Vzz more positive, but uneven p orbitals, which aren't counted, often outweigh it.", "At Se1, Se2 and Se3, a coarser mesh of k-points may change the gradient by up to a quarter, or by 0.04 × 10²¹ V/m² where it is small."]}, "run_times": {"this_property": ["r²SCAN single point with electric field gradients, 2 runs (6 atoms): 15 s (1,404 k-points) and 34 s (3,072 k-points) on 16 vCPUs (AMD EPYC).", "r²SCAN single point (6 atoms, 700 k-points): 38 s on 4 vCPUs (AMD EPYC).", "Together these used 16 vCPU-minutes."]}}